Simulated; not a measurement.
{"formula": "ThRhAl", "space_group": "P-62m", "property": "orbital make-up of the electronic states", "method": {"name": "r²SCAN, with Löwdin's projections of the states", "program": "our DFT code", "known_error": "In our tests on 61 crystals, our DFT code and VASP agreed within 0.05 eV on a centre and 1 point on a share nine times in ten, but another choice of orbitals often changes a share by 10 to 60% of itself, and typically moves a centre by 0.1 eV, or by 0.3 for an early metal's d and 0.7 for a metal's p."}, "notes": ["Our DFT code projects the states on free atoms' orbitals, made orthogonal by Löwdin's method, and our own script averages over energy, so counts and shares are approximate.", "A shell's centre is the mean energy of the middle 80% of its filled states, over all its element's atoms, and its marks are the means around their 10% and 90% points. Its count includes its share of the bonds, so a formally empty shell has one too.", "Energies are from the Fermi level, and states are counted down to −12 eV, or −17 for Th 6d and Al 3p. A shell may have gaps between its marks, so its centre is a mean and needn't be a level. Weight in a distant band can pull a mark far out, and the centre too.", "Densities of states are of both spins, and are converged to about 5%, except beside narrow peaks and in dips. Those at the Fermi level are averaged over about 0.1 eV, so beside a steep edge they take in its tail.", "The rest of the states lies in shells that aren't named, such as most elements' outer s, or in no orbital, as between the atoms. Most metals' empty p shells aren't projected on, so their neighbours' counts and shares take in part of that weight.", "The d shell of Th is wide enough to take in part of the neighbours' states, so its weight in the filled states and at the Fermi level can be too high.", "The f shell of Th is empty in the free atom, so its count is mixed in from other states, and its weight in the filled states and at the Fermi level depends much on the projection.", "These states are calculated without spin–orbit coupling, which would split Th 5f and Th 6d."], "values": {"filled_shells": {"Th 6d": {"electrons_per_atom": 2.8, "centre_eV": -2.59, "lower_mark_eV": -5.1, "upper_mark_eV": -0.4}, "Th 5f": {"electrons_per_atom": 0.6, "centre_eV": -1.89, "lower_mark_eV": -3.7, "upper_mark_eV": -0.3}, "Rh 4d": {"electrons_per_atom": 8.3, "centre_eV": -2.88, "lower_mark_eV": -4.1, "upper_mark_eV": -1.6}, "Al 3p": {"electrons_per_atom": 2.0, "centre_eV": -2.63, "lower_mark_eV": -5.5, "upper_mark_eV": -0.4}}, "states_at_the_fermi_level_per_eV_per_atom": 0.55, "mean_states_per_eV_per_atom_in_ranges_from_the_fermi_level": {"−1.5 to 0 eV": 0.63, "−0.3 to 0 eV": 0.57, "0 to 0.3 eV": 0.68, "0 to 1.5 eV": 0.64}, "shares_at_the_fermi_level_percent": {"Th 6d": 37, "Al 3p": 24, "Rh 4d": 16, "Th 5f": 14, "the rest": 9}, "states_at_the_fermi_level_per_eV_per_atom_of_its_element": {"Th 6d": 0.6, "Th 5f": 0.23, "Rh 4d": 0.26, "Al 3p": 0.4}}, "structure": {"cell": {"a": 7.157, "c": 4.163}, "sites": [["Th", "3f", 0.4204, 0, 0], ["Rh", "1a", 0, 0, 0], ["Rh", "2d", "1/3", "2/3", 0.5], ["Al", "3g", 0.7732, 0, 0.5]], "relaxed_in": "r²SCAN", "starting_structure": "a calculated one from the Materials Project"}, "ground_state": {"method": "r²SCAN", "program": "our DFT code", "energy_above_hull_meV_per_atom": 0, "magnetic_order": "none"}, "notes_on_the_results": {"notes": ["Within 1.5 eV of the Fermi level the density of states, per eV and atom and averaged over about 0.1 eV, is highest (1.22) at the upper end of that range. Within 1.5 eV of the Fermi level it is lowest (0.40) at +0.65 eV."]}, "run_times": {"this_property": ["Our DFT code, r²SCAN single point with density of states (9 atoms, 324 k-points, 1,936-point k-mesh for the density of states): 24 s on 16 vCPUs (AMD EPYC)."]}}